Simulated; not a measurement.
{"formula": "Ba8Bi4O17", "space_group": "I4mm", "property": "elastic stiffness", "method": {"name": "r²SCAN, from the stresses under small strains with the atoms relaxed, at 0 K", "program": "dft", "known_error": "In our tests of r²SCAN on semiconductors and insulators without moments, the bulk modulus was typically 6% from the measured one (167 crystals), and the shear modulus 4%, mostly too high (57)."}, "notes": ["The values leave out spin–orbit coupling.", "The remaining notes are on the crystal's structure and ground state.", "The gap in r²SCAN is typically 20 to 30% too narrow, by our tests."], "caution": "Some of these results are doubtful; see the notes after them.", "structure": {"cell": {"a": 6.312, "c": 26.973}, "sites": [["Ba", "2a", 0, 0, 0], ["Ba", "2a", 0, 0, 0.3457], ["Ba", "4b", 0, 0.5, 0.0839], ["Ba", "4b", 0, 0.5, 0.2405], ["Ba", "4b", 0, 0.5, 0.4287], ["Bi", "2a", 0, 0, 0.1732], ["Bi", "2a", 0, 0, 0.5128], ["Bi", "2a", 0, 0, 0.6718], ["Bi", "2a", 0, 0, 0.8487], ["O", "2a", 0, 0, 0.0978], ["O", "2a", 0, 0, 0.2511], ["O", "2a", 0, 0, 0.4376], ["O", "2a", 0, 0, 0.5955], ["O", "2a", 0, 0, 0.7727], ["O", "8c", 0.2204, 0.2204, 0.8728], ["O", "8c", 0.2323, 0.2323, 0.5187], ["O", "8c", 0.2417, 0.2417, 0.1789]], "relaxed_in": "r²SCAN", "starting_structure": "a calculated one from the Materials Project"}, "values": {"bulk_modulus_GPa": null, "shear_modulus_GPa": null, "young_modulus_GPa": null, "poisson_ratio": null, "elastically_stable": null, "elastic_constants_GPa": null, "density_g_per_cm3": 6.82}, "ground_state": {"method": "r²SCAN", "program": "dft", "energy_above_hull_meV_per_atom": 45, "magnetic_order": "none"}, "notes_on_the_results": {"notes": ["A strain of about 1% moves atoms by up to 1.18 Å, and that cell ends about 17 meV per atom below the relaxed crystal. So the crystal is unstable, or only a small barrier keeps it from a lower structure, and there are no reliable elastic constants. Atoms of the site O6, counting that element's sites in the structure's order, move furthest, one of them roughly along c, under the strain ε₂ = −1%, ε₅ = +1.5% (x along a and y in the plane of a and b).", "A linear fit to the stresses all the same gives, in GPa, C₁₁ = 125, C₁₂ = 39.0, C₁₃ = 19.5, C₃₃ = 100, C₄₄ = 33.3, C₆₆ = 22.7 (atoms relaxed under strains of about 1%, x along a and y in the plane of a and b). Hill's mean of those gives a bulk modulus of 55.4 GPa and a shear modulus of 34.7 GPa. These numbers may be far off, and don't count as results.", "That fit includes the lower structure's stress, so its numbers aren't this crystal's.", "The remaining notes are on the crystal's structure and ground state.", "Another structure of this formula, one from the Materials Project in space group Cm, lies 35 meV per atom below the crystal."]}, "run_times": {"this_property": ["r²SCAN relaxation in a fixed cell for the elastic constants, 4 runs (29 atoms, 75 k-points): from 65 s (7 steps) to 4.8 min (16 steps) on 16 vCPUs (AMD EPYC), summing to 9.0 min."]}}